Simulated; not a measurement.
{"formula": "Zn2V2O7", "space_group": "C2/c", "property": "dielectric response", "method": {"name": "r²SCAN perturbation theory, at 0 K", "program": "dft", "known_error": "In our tests against measurements, in r²SCAN, electronic permittivities under 5, in transition metals' compounds, were typically 10% off (4 crystals), and static ones under 20 were 4% off (85, mostly measured at room temperature)."}, "notes": ["The indices and the reflectance, at normal incidence, hold well below the gap and above the vibrations, and the polarisability is by Clausius and Mossotti's relation. A single permittivity is a mean over directions, and the single index and the reflectance follow from the mean electronic permittivity. The principal indices are listed lowest first, and the birefringence is their spread.", "Tensors have x along a and y in the plane of a and b, and a Born tensor is that of the atom at its site's listed position, with a row for each direction of the field. An element's sites are numbered in the structure's order.", "The listed frequencies are harmonic, at Γ and transverse, with each degenerate set given once. Stability away from Γ wasn't calculated.", "The remaining notes are on the crystal's structure and ground state.", "In our tests on thirteen oxides of pentavalent V, the gap in r²SCAN was from 13% narrower than the measured one to 30% wider, and more often wider."], "structure": {"cell": {"a": 7.466, "b": 8.264, "c": 10.099, "beta": 111.62}, "sites": [["Zn", "8f", 0.1774, 0.0744, 0.4792], ["V", "8f", 0.2439, 0.2546, 0.7937], ["O", "4e", 0, 0.6887, 0.25], ["O", "8f", 0.1108, 0.0962, 0.1048], ["O", "8f", 0.2151, 0.2704, 0.3617], ["O", "8f", 0.2162, 0.4167, 0.1143]], "relaxed_in": "r²SCAN", "starting_structure": "a calculated one from the Materials Project"}, "values": {"static_permittivity": 9.44, "electronic_permittivity": 4.15, "ionic_permittivity": 5.29, "refractive_index": 2.04, "principal_refractive_indices": [2.016, 2.021, 2.074], "birefringence": 0.058, "reflectance_below_the_gap": 0.117, "electronic_polarisability_Å3_per_formula_unit": 17.7, "static_permittivity_tensor": [[9.02, 0, -0.12], [0, 8.75, 0], [-0.12, 0, 10.5]], "electronic_permittivity_tensor": [[4.11, 0, -0.09], [0, 4.08, 0], [-0.09, 0, 4.26]], "born_charges_e": [{"site": "Zn", "mean": 2.63, "tensor": [[2.18, -0.03, -0.23], [-0.35, 2.77, -0.08], [-0.22, -0.08, 2.95]]}, {"site": "V", "mean": 4.28, "tensor": [[4.89, 0.08, 0.12], [0.48, 3.85, 0.04], [0.12, 0.18, 4.11]]}, {"site": "O1", "mean": -2.27, "tensor": [[-5.47, 0, -1.28], [0, -0.57, 0], [-1.24, 0, -0.78]]}, {"site": "O2", "mean": -2.08, "tensor": [[-1.76, -0.98, -0.93], [-0.91, -2.47, -1.29], [-0.66, -1.42, -2.01]]}, {"site": "O3", "mean": -2.05, "tensor": [[-1.69, -0.01, 1.44], [-0.03, -1.23, -0.26], [1.12, -0.3, -3.23]]}, {"site": "O4", "mean": -1.65, "tensor": [[-0.88, -0.23, 0.24], [-0.34, -2.64, 1.12], [0.26, 1.14, -1.43]]}], "infrared_active_frequencies_cm-1": [74, 102, 103, 121, 152, 162, 180, 190, 204, 250, 258, 259, 298, 311, 320, 347, 361, 372, 380, 410, 451, 472, 533, 685, 738, 777, 822, 853, 932, 946], "permittivity_that_each_adds": [0.08, 0.01, 0.02, 0.07, 0.35, 0.41, 0.14, 0.81, 0.08, 0.31, 0.38, 0.0, 0.31, 0.05, 0.06, 0.01, 0.17, 0.0, 0.02, 0.02, 0.0, 0.05, 0.0, 0.89, 0.13, 0.5, 0.21, 0.06, 0.1, 0.05], "other_optical_frequencies_cm-1": [74, 79, 98, 105, 121, 125, 132, 154, 173, 177, 214, 220, 247, 247, 286, 296, 309, 337, 360, 364, 371, 384, 385, 434, 452, 525, 738, 820, 863, 871, 924, 928, 979], "highest_polar_longitudinal_frequency_cm-1": 997}, "measured": ["Measured: static permittivity 9.67 (polycrystal, microwave dielectric measurement)."], "ground_state": {"method": "r²SCAN", "program": "dft", "energy_above_hull_meV_per_atom": 0, "magnetic_order": "none"}, "notes_on_the_results": {"notes": ["Of the 5.29 that the ions add to the mean permittivity, 0.89 comes from the vibration at 685 cm⁻¹ (kinetic energy 75% O and 25% V), 0.81 from that at 190 cm⁻¹ (50% O and 46% Zn) and 0.50 from that at 777 cm⁻¹ (62% O and 38% V). The lowest vibration that adds 0.1 or more is at 152 cm⁻¹ (37% Zn, 32% V and 30% O), and adds 0.35. The polar vibrations' mean frequency, weighted by what each adds and taken over inverse squares, is 245 cm⁻¹. That leaves out those under 103 cm⁻¹, which together add only 0.09.", "The lowest optical vibration's kinetic energy is 72% O, 15% V and 13% Zn, and the highest one's 75% O and 25% V.", "The structure's symmetry forbids piezoelectricity."]}, "run_times": {"this_property": ["r²SCAN DFPT Γ-point phonons, permittivity and Born charges with their ground state (22 atoms, 48 k-points): 2.6 h on 4 vCPUs (Intel Xeon Platinum 8259CL)."]}}